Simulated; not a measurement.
{"formula": "C20H10Cl6O2", "space_group": "P-1", "property": "Bader charges", "method": {"name": "r²SCAN+rVV10, with Bader's analysis of the density", "program": "our DFT code", "known_error": "In our tests on over 100 crystals, our DFT code's and VASP's mean charges of an element differed by 0.01 e in the median, and by about 0.3 e at most, in perchlorates, where our DFT code's match a calculation with all the electrons."}, "notes": ["Sites are numbered by element in the order of the structure's list, and are given only where an element's atoms differ by 0.05 e or more.", "A Bader charge is not an oxidation state: in a salt it's usually smaller, and in an alloy it also counts how the atoms share the space.", "Our own script averages the atoms' charges, and gives any maximum of the density on a bond between two like atoms of a non-metal or metalloid to those atoms."], "caution": "The crystal's structure or ground state is in some doubt; see the notes after the results.", "values": {"mean_charges_e": {"C": 0.13, "H": 0.08, "O": -1.14, "Cl": -0.2}, "charges_of_unlike_sites_e": {"C1": 0.0, "C2": 0.01, "C3": 0.03, "C4": -0.04, "C5": -0.02, "C6": 0.13, "C7": -0.01, "C8": 0.12, "C9": 1.11, "C10": 0.04, "C11": 0.02, "C12": 0.01, "C13": -0.04, "C14": -0.03, "C15": -0.05, "C16": 1.11, "C17": 0.12, "C18": 0.05, "C19": -0.01, "C20": 0.11, "Cl1": -0.12, "Cl2": -0.14, "Cl3": -0.23, "Cl4": -0.24, "Cl5": -0.24, "Cl6": -0.22}, "mean_basin_volumes_Å3": {"C": 9.5, "H": 6.1, "O": 17.9, "Cl": 28.8}}, "structure": {"cell": {"a": 8.462, "b": 9.524, "c": 12.609, "alpha": 105.23, "beta": 99.07, "gamma": 101.57}, "sites": [["C", "2i", 0.0419, 0.0412, 0.159], ["C", "2i", 0.0244, 0.8017, 0.6782], ["C", "2i", 0.0795, 0.174, 0.2473], ["C", "2i", 0.104, 0.0672, 0.8568], ["C", "2i", 0.1694, 0.9114, 0.6948], ["C", "2i", 0.1834, 0.6689, 0.1987], ["C", "2i", 0.2123, 0.0437, 0.7851], ["C", "2i", 0.2314, 0.8006, 0.2843], ["C", "2i", 0.2791, 0.6342, 0.1105], ["C", "2i", 0.3224, 0.4589, 0.6087], ["C", "2i", 0.3294, 0.3128, 0.5569], ["C", "2i", 0.3351, 0.5105, 0.7239], ["C", "2i", 0.3478, 0.2178, 0.622], ["C", "2i", 0.3552, 0.4145, 0.7881], ["C", "2i", 0.3625, 0.2674, 0.7388], ["C", "2i", 0.3812, 0.92, 0.2961], ["C", "2i", 0.3792, 0.7706, 0.0877], ["C", "2i", 0.3744, 0.16, 0.8089], ["C", "2i", 0.4532, 0.241, 0.9366], ["C", "2i", 0.4626, 0.9029, 0.1954], ["H", "2i", -0.0056, 0.6971, 0.61], ["H", "2i", 0.1241, 0.0242, 0.1019], ["H", "2i", 0.1337, 0.1698, 0.9272], ["H", "2i", 0.2531, 0.8895, 0.6391], ["H", "2i", 0.3222, 0.2736, 0.4672], ["H", "2i", 0.3269, 0.6238, 0.7628], ["H", "2i", 0.3501, 0.1039, 0.5792], ["H", "2i", 0.3604, 0.4561, 0.8774], ["H", "2i", 0.4149, 0.1662, 0.9852], ["H", "2i", 0.4394, 0.3523, 0.9763], ["O", "2i", 0.2694, 0.5072, 0.0546], ["O", "2i", 0.4331, 0.0275, 0.38], ["Cl", "2i", 0.015, 0.532, 0.1878], ["Cl", "2i", 0.1252, 0.8357, 0.3882], ["Cl", "2i", 0.2314, 0.7993, 0.9822], ["Cl", "2i", 0.2577, 0.3115, 0.2627], ["Cl", "2i", 0.2961, 0.5798, 0.5294], ["Cl", "2i", 0.4892, 0.0771, 0.166]], "relaxed_in": "r²SCAN+rVV10", "starting_structure": "a measured one from the Crystallography Open Database"}, "ground_state": {"method": "r²SCAN+rVV10", "program": "our DFT code", "energy_above_hull_meV_per_atom": 305, "magnetic_order": "none"}, "notes_on_the_results": {"notes": ["The remaining notes are on the crystal's structure and ground state.", "Its volume ends 6% smaller than in the measured structure from which it began. The calculation leaves out thermal and zero-point expansion.", "In our tests on crystals of molecules, so narrow a gap in r²SCAN+rVV10 was typically 25 to 40% narrower than HSE06's, which may itself be too narrow."]}, "run_times": {"this_property": ["Our DFT code, r²SCAN+rVV10 single point with Bader charges (76 atoms, 48 k-points): 91 s on 16 vCPUs (Intel Xeon)."]}}